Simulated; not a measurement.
{"material": "amorphous Al₀.₅Ga₀.₅O₀.₉₁N₀.₃₉ on monolayer WS₂", "family": "amorphous insulators on monolayer channels", "design": {"channel": "WS2", "host": "Al", "guest": "Ga", "share": 0.5, "nitrogen": 0.3}, "what": "one cell of amorphous Al₀.₅Ga₀.₅O₀.₉₁N₀.₃₉", "formula": "Al28Ga28N22O51", "method": "Quenched from the melt with the learned potential PET-MAD, which also gave the vibrations, and relaxed with its cell in r²SCAN (our DFT code). The gap with vibrations is from one snapshot, so its difference from the gap at rest is noisy. A gap is at Γ. It passes over one filled level for every 20 anions, and up to as many empty ones that are spread over fewer than ten atoms. The optical permittivity is from r²SCAN in VASP.", "check_against_measurements": {"summary": "This method failed its check, against 20 barriers for holes by photoemission on MoS₂ and WS₂ of one or more layers. A change of insulator was 1.31 eV off (root mean square), where 0.5 was allowed and predicting no change gives 1.28. The values were 1.0 eV off, and the worst, one each of TiO₂ and ZnO, 2.5 eV. Three changes of channel on silica were 0.95 eV off, against 0.57. Six conduction edges by internal photoemission were from 0.4 eV too low to 1.4 eV too high. These figures are from before hydrogen was tethered to the anions in the melt. The channel's gap, which the barrier for electrons subtracts, is unchecked, as are the density, the permittivity and the bonds.", "properties": {}}, "caveats": ["By our own rule, a cell is partly crystallised if its cations' strongest Bragg peak is over half a perfect crystal's. Glassy ones have 0.15 to 0.4 of it, and some lie between.", "The hybrid's gaps of these glasses can miss those of real films by about 2 eV either way. Silica's is 9.9 eV against a measured 8.9 (Afanas'ev and Stesmans, 2000)."], "quench_ps": 13.8, "partly_crystallised": false, "density_g_cm3": 3.687, "optical_permittivity_zz": 3.26, "gap_ev": {"r2scan": 2.353, "hse06": 3.283, "dielectric_dependent_pbe0": 4.508, "dielectric_dependent_pbe0_with_vibrations": 4.536}, "cations": {"Al": {"anions_around": 4.0, "median_bond_angstrom": 1.796}, "Ga": {"anions_around": 3.964, "median_bond_angstrom": 1.907}}, "largest_force_left_ev_angstrom": 0.04, "structure_from_learned_potential": {"lattice_angstrom": [[11.971, 0.0, 0.0], [0.0, 11.971, 0.0], [0.0, 0.0, 11.971]], "sites_fractional": [["O", 0.151, 0.8619, 0.7504], ["O", 0.2761, 0.6682, 0.806], ["Al", 0.1578, 0.724, 0.721], ["N", 0.4216, 0.5146, 0.6266], ["O", 0.0761, 0.0674, 0.3164], ["Ga", 0.2523, 0.8858, 0.0591], ["O", 0.055, 0.2256, 0.7126], ["O", 0.65, 0.8708, 0.6565], ["O", 0.0661, 0.5941, 0.9426], ["Al", 0.1918, 0.5779, 0.4802], ["O", 0.8133, 0.7291, 0.5457], ["Al", 0.7331, 0.17, 0.4183], ["O", 0.8588, 0.1796, 0.6598], ["Al", 0.5142, 0.1075, 0.5668], ["O", 0.463, 0.9181, 0.8048], ["Al", 0.3518, 0.4408, 0.0846], ["O", 0.0131, 0.2717, 0.2226], ["Ga", 0.352, 0.5976, 0.2811], ["Al", 0.3641, 0.2207, 0.1562], ["O", 0.4575, 0.1121, 0.1789], ["Al", 0.3499, 0.6339, 0.68], ["Al", 0.0635, 0.7032, 0.0408], ["Al", 0.1223, 0.3054, 0.1381], ["Al", 0.8903, 0.7325, 0.6731], ["O", 0.2127, 0.7351, 0.0345], ["N", 0.8531, 0.2518, 0.9144], ["Al", 0.6076, 0.1101, 0.199], ["N", 0.0143, 0.0411, 0.8436], ["N", 0.0089, 0.2576, 0.4847], ["Ga", 0.1536, 0.0833, 0.9077], ["Al", 0.6449, 0.3671, 0.5548], ["N", 0.0795, 0.3622, 0.0056], ["O", 0.8159, 0.653, 0.7761], ["N", 0.8985, 0.4399, 0.6635], ["O", 0.4359, 0.3339, 0.7872], ["N", 0.415, 0.3069, 0.0388], ["O", 0.974, 0.7851, 0.9552], ["O", 0.6311, 0.3708, 0.9508], ["Ga", 0.8106, 0.6619, 0.164], ["Al", 0.6751, 0.8568, 0.2619], ["Ga", 0.582, 0.3796, 0.8025], ["Ga", 0.7706, 0.5217, 0.6996], ["O", 0.7117, 0.8901, 0.3961], ["Ga", 0.7248, 0.9172, 0.0558], ["Ga", 0.7017, 0.157, 0.6811], ["Ga", 0.445, 0.9518, 0.1842], ["Al", 0.1459, 0.4707, 0.9272], ["N", 0.5106, 0.2975, 0.5302], ["O", 0.7789, 0.8113, 0.1658], ["O", 0.9788, 0.6736, 0.1606], ["N", 0.2755, 0.9299, 0.2098], ["O", 0.6725, 0.1895, 0.0911], ["N", 0.4291, 0.5439, 0.1639], ["Ga", 0.0012, 0.1375, 0.5847], ["Al", 0.9849, 0.1904, 0.3377], ["Ga", 0.5645, 0.0389, 0.8399], ["O", 0.4194, 0.1171, 0.4479], ["O", 0.0851, 0.8293, 0.3351], ["O", 0.2819, 0.5122, 0.974], ["O", 0.7564, 0.3068, 0.4793], ["Ga", 0.8882, 0.3258, 0.563], ["N", 0.1258, 0.983, 0.0333], ["Ga", 0.9345, 0.1737, 0.8049], ["N", 0.6493, 0.8898, 0.919], ["Ga", 0.8086, 0.1441, 0.0131], ["Al", 0.3132, 0.6556, 0.9493], ["Ga", 0.9941, 0.6968, 0.3172], ["N", 0.0225, 0.6526, 0.7213], ["Ga", 0.712, 0.5128, 0.9522], ["Ga", 0.3987, 0.3619, 0.6247], ["N", 0.6808, 0.5192, 0.5614], ["Al", 0.4894, 0.765, 0.3638], ["O", 0.406, 0.9062, 0.0327], ["O", 0.2289, 0.6662, 0.5979], ["N", 0.8853, 0.868, 0.7352], ["O", 0.6513, 0.5183, 0.8052], ["N", 0.34, 0.7242, 0.3596], ["N", 0.6941, 0.5948, 0.0812], ["O", 0.4566, 0.9596, 0.5714], ["Ga", 0.0239, 0.9385, 0.7159], ["O", 0.4678, 0.9119, 0.3442], ["Al", 0.3831, 0.9771, 0.4458], ["Al", 0.182, 0.2831, 0.756], ["Al", 0.2394, 0.8333, 0.3264], ["Ga", 0.5033, 0.8334, 0.9325], ["O", 0.1304, 0.4628, 0.5542], ["N", 0.2484, 0.1933, 0.8608], ["O", 0.8355, 0.6432, 0.3238], ["O", 0.2208, 0.1847, 0.1473], ["Al", 0.501, 0.8659, 0.6729], ["Ga", 0.7395, 0.6237, 0.4499], ["O", 0.4628, 0.7264, 0.6657], ["Al", 0.6952, 0.8244, 0.522], ["O", 0.5673, 0.744, 0.2365], ["O", 0.7209, 0.0639, 0.8043], ["Al", 0.9425, 0.6407, 0.8633], ["O", 0.4563, 0.6911, 0.9757], ["O", 0.2136, 0.2812, 0.3954], ["O", 0.8521, 0.1342, 0.3521], ["Al", 0.9774, 0.9415, 0.9642], ["Ga", 0.5402, 0.6031, 0.5754], ["O", 0.4033, 0.3059, 0.2749], ["Al", 0.5652, 0.2604, 0.0176], ["O", 0.6726, 0.3153, 0.6946], ["N", 0.0336, 0.993, 0.5675], ["Ga", 0.1612, 0.044, 0.1876], ["O", 0.2551, 0.2941, 0.6263], ["O", 0.0818, 0.6116, 0.3966], ["Ga", 0.7476, 0.9042, 0.7879], ["O", 0.6179, 0.1868, 0.3239], ["Ga", 0.0892, 0.96, 0.4314], ["Ga", 0.5477, 0.6352, 0.1206], ["Ga", 0.0409, 0.5, 0.6772], ["O", 0.1429, 0.4277, 0.7856], ["Al", 0.3869, 0.239, 0.8949], ["N", 0.6157, 0.9632, 0.1698], ["O", 0.5386, 0.1234, 0.7088], ["Al", 0.15, 0.3204, 0.5156], ["Al", 0.279, 0.3755, 0.3171], ["O", 0.2466, 0.931, 0.4392], ["O", 0.6632, 0.1065, 0.5343], ["O", 0.8687, 0.5093, 0.931], ["Ga", 0.935, 0.3713, 0.9631], ["O", 0.2892, 0.5024, 0.3878], ["N", 0.5937, 0.7085, 0.4667], ["N", 0.8539, 0.0019, 0.0339], ["O", 0.2356, 0.4016, 0.1773], ["O", 0.5099, 0.1548, 0.9264], ["Ga", 0.483, 0.2435, 0.3875]]}, "structure_after_r2scan": {"lattice_angstrom": [[11.632, 0.052, -0.003], [0.052, 12.454, -0.113], [-0.003, -0.113, 11.916]], "sites_fractional": [["O", 0.1502, 0.8528, 0.7349], ["O", 0.2732, 0.6675, 0.812], ["Al", 0.1553, 0.7183, 0.7206], ["N", 0.4279, 0.5132, 0.642], ["O", 0.0798, 0.0717, 0.3166], ["Ga", 0.2505, 0.8881, 0.0578], ["O", 0.0527, 0.224, 0.7194], ["O", 0.6484, 0.8669, 0.6542], ["O", 0.0589, 0.5994, 0.9447], ["Al", 0.1926, 0.5773, 0.4791], ["O", 0.8131, 0.7195, 0.5477], ["Al", 0.7322, 0.1682, 0.4215], ["O", 0.8553, 0.183, 0.6595], ["Al", 0.5171, 0.0762, 0.5719], ["O", 0.4611, 0.9168, 0.8051], ["Al", 0.3559, 0.4417, 0.0844], ["O", 0.0104, 0.2714, 0.2253], ["Ga", 0.3489, 0.6016, 0.2762], ["Al", 0.3675, 0.2243, 0.1556], ["O", 0.4525, 0.1105, 0.1767], ["Al", 0.3526, 0.6302, 0.689], ["Al", 0.0597, 0.7133, 0.0374], ["Al", 0.1236, 0.3094, 0.1441], ["Al", 0.8882, 0.7256, 0.6781], ["O", 0.2144, 0.7395, 0.0379], ["N", 0.8555, 0.2438, 0.9203], ["Al", 0.6059, 0.1094, 0.1998], ["N", 0.0147, 0.0382, 0.8399], ["N", 0.012, 0.2556, 0.4875], ["Ga", 0.1566, 0.0878, 0.9027], ["Al", 0.6399, 0.37, 0.5478], ["N", 0.0812, 0.3724, 0.0144], ["O", 0.8107, 0.6453, 0.7763], ["N", 0.8974, 0.4359, 0.665], ["O", 0.4308, 0.333, 0.7881], ["N", 0.4179, 0.3086, 0.0385], ["O", 0.9867, 0.8134, 0.9726], ["O", 0.6344, 0.371, 0.9497], ["Ga", 0.8118, 0.6678, 0.1587], ["Al", 0.6764, 0.8578, 0.2599], ["Ga", 0.5774, 0.3826, 0.8007], ["Ga", 0.7658, 0.5189, 0.6935], ["O", 0.7153, 0.8784, 0.3971], ["Ga", 0.7314, 0.9238, 0.0573], ["Ga", 0.6948, 0.1619, 0.6828], ["Ga", 0.4448, 0.9544, 0.1847], ["Al", 0.1435, 0.477, 0.933], ["N", 0.4992, 0.322, 0.5151], ["O", 0.7798, 0.8127, 0.1593], ["O", 0.9798, 0.6748, 0.1585], ["N", 0.2735, 0.9329, 0.21], ["O", 0.6733, 0.1925, 0.0985], ["N", 0.4335, 0.5463, 0.1615], ["Ga", 0.0086, 0.1407, 0.5874], ["Al", 0.9865, 0.1906, 0.3389], ["Ga", 0.5656, 0.0369, 0.8424], ["O", 0.4199, 0.1082, 0.4601], ["O", 0.0746, 0.8333, 0.3324], ["O", 0.2833, 0.5182, 0.9778], ["O", 0.7542, 0.3011, 0.4799], ["Ga", 0.8862, 0.3195, 0.5698], ["N", 0.1361, 0.9971, 0.0303], ["Ga", 0.9292, 0.1646, 0.8052], ["N", 0.6522, 0.8998, 0.9182], ["Ga", 0.8136, 0.1469, 0.0252], ["Al", 0.3144, 0.6573, 0.955], ["Ga", 0.9923, 0.7008, 0.316], ["N", 0.0211, 0.6416, 0.7195], ["Ga", 0.7101, 0.5089, 0.951], ["Ga", 0.3951, 0.3678, 0.6247], ["N", 0.6806, 0.5168, 0.5532], ["Al", 0.4875, 0.7666, 0.3597], ["O", 0.4082, 0.9068, 0.0329], ["O", 0.2319, 0.6578, 0.6001], ["N", 0.8868, 0.8596, 0.7308], ["O", 0.6474, 0.5142, 0.804], ["N", 0.335, 0.7284, 0.3473], ["N", 0.6972, 0.5981, 0.0748], ["O", 0.4523, 0.9449, 0.5713], ["Ga", 0.0229, 0.9352, 0.7112], ["O", 0.4676, 0.9095, 0.3456], ["Al", 0.3782, 0.9732, 0.4458], ["Al", 0.1795, 0.2869, 0.7605], ["Al", 0.233, 0.8364, 0.3218], ["Ga", 0.5064, 0.8364, 0.9326], ["O", 0.1308, 0.4634, 0.5461], ["N", 0.248, 0.1965, 0.8603], ["O", 0.8328, 0.6481, 0.32], ["O", 0.221, 0.1907, 0.1494], ["Al", 0.497, 0.8565, 0.6754], ["Ga", 0.7385, 0.6211, 0.4461], ["O", 0.4643, 0.7216, 0.6712], ["Al", 0.6964, 0.8149, 0.5214], ["O", 0.5677, 0.7492, 0.2314], ["O", 0.7244, 0.0623, 0.7964], ["Al", 0.9379, 0.6052, 0.8511], ["O", 0.4607, 0.6975, 0.9764], ["O", 0.2242, 0.2913, 0.395], ["O", 0.8537, 0.1315, 0.3541], ["Al", 0.9863, 0.9537, 0.9721], ["Ga", 0.5373, 0.6, 0.5714], ["O", 0.4136, 0.3018, 0.2751], ["Al", 0.5717, 0.263, 0.0167], ["O", 0.6641, 0.3149, 0.6891], ["N", 0.0275, 0.9993, 0.567], ["Ga", 0.1675, 0.0522, 0.1858], ["O", 0.25, 0.3004, 0.6288], ["O", 0.0837, 0.6201, 0.3958], ["Ga", 0.7502, 0.9078, 0.783], ["O", 0.614, 0.1779, 0.3289], ["Ga", 0.0793, 0.9636, 0.4272], ["Ga", 0.5479, 0.6416, 0.1159], ["Ga", 0.0428, 0.4957, 0.6719], ["O", 0.138, 0.4277, 0.7912], ["Al", 0.3895, 0.2397, 0.8942], ["N", 0.6185, 0.9666, 0.1733], ["O", 0.5314, 0.1174, 0.7095], ["Al", 0.1516, 0.324, 0.5132], ["Al", 0.2947, 0.3814, 0.3201], ["O", 0.2395, 0.9292, 0.4382], ["O", 0.6618, 0.1047, 0.5358], ["O", 0.8683, 0.492, 0.9195], ["Ga", 0.937, 0.3612, 0.9621], ["O", 0.2966, 0.5085, 0.3862], ["N", 0.589, 0.7043, 0.4646], ["N", 0.8592, 0.0111, 0.0436], ["O", 0.2421, 0.4019, 0.1813], ["O", 0.5166, 0.1581, 0.9251], ["Ga", 0.4767, 0.2326, 0.3957]]}, "run_times": ["r²SCAN and HSE06 on the channel in our DFT code, 2 runs (3 to 12 atoms): 22 to 28 s each on 16 vCPUs (AMD EPYC, Intel Xeon).", "melt, quench and vibrations of the glass with PET-MAD, 6 runs (129 atoms): 1,003 to 2,839 s each on 4 vCPUs (AMD EPYC, Intel Xeon).", "r²SCAN relaxation of the glass in our DFT code, 6 runs (129 atoms): 113 to 293 s each on 16 vCPUs (AMD EPYC, Intel Xeon).", "levels of the glass in our DFT code, once with HSE06 and twice with dielectric-dependent PBE0, 6 runs (129 atoms): 234 to 451 s each on 16 vCPUs (AMD EPYC).", "melt and quench of the film with PET-MAD, 16 runs (154 atoms): 1,710 to 3,673 s each on 4 vCPUs (AMD EPYC, Intel Xeon).", "relaxation of the sheet on the film with PET-MAD and D3, 16 runs (190 atoms): 431 to 1,202 s each on 4 vCPUs (AMD EPYC, Intel Xeon).", "r²SCAN+rVV10 relaxation of the stack in our DFT code, 16 runs (190 atoms): 59 to 179 s each on 16 vCPUs (AMD EPYC, Intel Xeon)."]}